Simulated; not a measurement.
{"formula": "NaYbIrH6", "space_group": "F-43m", "property": "Bader charges", "method": {"name": "r²SCAN, with Bader's analysis of the density", "program": "our DFT code", "known_error": "In our tests on over 100 crystals, our DFT code's and VASP's mean charges of an element differed by 0.01 e in the median, and by about 0.3 e at most, in perchlorates, where our DFT code's match a calculation with all the electrons."}, "notes": ["A Bader charge is not an oxidation state: in a salt it's usually smaller, and in an alloy it also counts how the atoms share the space.", "Our own script averages the atoms' charges, and gives any maximum of the density on a bond between two like atoms of a non-metal or metalloid to those atoms.", "The values leave out spin–orbit coupling.", "The remaining notes are on the crystal's structure and ground state.", "r²SCAN binds trivalent Yb too weakly, by about 0.6 eV for each Yb atom beyond its usual error, and divalent YbCl₂ by 0.4, in our tests against measurement.", "r²SCAN puts ytterbium's filled 4f states too high, so the real gap may be much wider than r²SCAN's."], "values": {"mean_charges_e": {"Na": 0.85, "Yb": 1.56, "Ir": -0.09, "H": -0.39}, "mean_basin_volumes_Å3": {"Na": 8.4, "Yb": 16.0, "Ir": 18.9, "H": 7.9}}, "structure": {"cell": {"a": 7.128}, "sites": [["Na", "4a", 0, 0, 0], ["Yb", "4b", 0.5, 0.5, 0.5], ["Ir", "4c", 0.25, 0.25, 0.25], ["H", "24g", 0.0152, 0.25, 0.25]], "relaxed_in": "r²SCAN", "starting_structure": "a guess, made by putting other elements into another crystal's structure, and relaxing or resizing it with learned potentials"}, "ground_state": {"method": "r²SCAN", "program": "our DFT code", "energy_above_hull_meV_per_atom": 0, "magnetic_order": "none"}, "notes_on_the_results": {"notes": ["The remaining notes are on the crystal's structure and ground state.", "Spin–orbit coupling takes the ground state's density of states at the Fermi level from 0.00 to 1.96 per eV per atom."]}, "run_times": {"this_property": ["Our DFT code, r²SCAN single point with Bader charges (9 atoms, 1,024 k-points): 19 s on 4 vCPUs (Intel Xeon)."]}}